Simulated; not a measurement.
{"material": "amorphous Zn₀.₇Zr₀.₃O₁.₃ on GaN", "family": "amorphous insulators on GaN and silicon carbide", "design": {"channel": "GaN", "host": "Zn", "guest": "Zr", "share": 0.3, "nitrogen": 0}, "what": "one periodic stack of amorphous Zn₀.₇Zr₀.₃O₁.₃ and GaN(0001), with two interfaces", "formula": "Ga120Zn39Zr17H18N120O82", "method": "Quenched from the melt with the learned potential PET-MAD, and partly relaxed in r²SCAN with the channel's inner planes held. The barriers use this stack's line-up, HSE06 edges for the channel, and dielectric-dependent PBE0 edges for the vibrating glass. The channel is two mirrored halves, whose backs are capped with hydrogen and face each other across a gap.", "check_against_measurements": {"summary": "Barriers for holes were compared with 18 photoemission values from three groups, mostly of simple oxides on GaN. A change of insulator within one group's values was 0.63 eV off, against 1.03 eV for predicting no change, but among the metal oxides alone it was hardly better than predicting no change. Barriers for electrons failed the same check (1.6 eV off, no better than no change), and oxynitrides, the interface's own dipole and the other properties are unchecked.", "properties": {"barrier for holes": {"bar": "missed, with an error in a change of 0.63 eV, where 0.5 was allowed and predicting no change gives 1.03", "least_change_taken_as_resolved": "0.65 eV"}}, "failed": {"barrier for electrons": "an error in a change of 1.63 eV, against a bar of 0.50 and 1.60 for predicting no change"}}, "known_limit": "Against 12 measured cases on GaN and SiC, ten of this method's conduction edges were within about 0.8 eV, as often high as low. MgO's was about 3 eV too low, and that of an oxide of Al and Ti 1.5 eV too high. So a change in the barrier for electrons between insulators was no better than predicting none.", "caveats": ["By our own rule, a cell is partly crystallised if its cations' strongest Bragg peak is over half a perfect crystal's. Glassy ones have 0.15 to 0.4 of it, and some lie between.", "The hybrid's gaps of these glasses can miss those of real films by about 2 eV either way. Silica's is 9.9 eV against a measured 8.9 (Afanas'ev and Stesmans, 2000), and MgO's barriers on GaN are 2.3 eV for holes and 0.1 for electrons, against a measured 1.2 and 2.8 (Supardan and colleagues, 2019)."], "against_photoemission": "This very pair wasn't compared. In the check's ZnO on GaN, the barrier for holes is 0.71 eV below one group's measured value. This design may miss by another amount.", "quench_ps": 14.1, "partly_crystallised": false, "strongest_bragg_peak_of_the_cations": 0.366, "barriers_ev": {"electrons": 0.321, "holes": 0.726}, "r2scan_gap_at_one_k_point_ev": 2.121, "largest_force_left_ev_angstrom": 0.064, "structure_from_learned_potential": {"lattice_angstrom": [[9.567, 5.524, 0.0], [-9.567, 5.524, 0.0], [0.0, 0.0, 46.755]], "sites_fractional": [["Ga", 0.0011, 0.5005, 0.6004], ["Ga", 0.1666, 0.8334, 0.5991], ["Ga", 0.0006, 0.999, 0.6], ["Ga", 0.165, 0.3304, 0.6002], ["Ga", 0.3332, 0.6654, 0.601], ["Ga", 0.3335, 0.1674, 0.6001], ["Ga", 0.5033, 0.5007, 0.5991], ["Ga", 0.6655, 0.8307, 0.5987], ["Ga", 0.5025, 0.002, 0.5988], ["Ga", 0.6663, 0.3323, 0.6008], ["Ga", 0.8351, 0.6673, 0.5995], ["Ga", 0.8338, 0.1663, 0.5991], ["N", 0.1677, 0.6661, 0.5868], ["N", 0.3339, 0.0006, 0.5861], ["N", 0.1661, 0.1657, 0.5865], ["N", 0.333, 0.4984, 0.5869], ["N", 0.4983, 0.8315, 0.5863], ["N", 0.5007, 0.3327, 0.5862], ["N", 0.6688, 0.6664, 0.5856], ["N", 0.8335, 0.9989, 0.5862], ["N", 0.669, 0.1685, 0.586], ["N", 0.8341, 0.4992, 0.5868], ["N", 0.0004, 0.8337, 0.5857], ["N", 0.0008, 0.334, 0.5864], ["Ga", 0.1669, 0.6664, 0.5448], ["Ga", 0.3333, 0.0003, 0.5445], ["Ga", 0.1667, 0.1666, 0.5447], ["Ga", 0.3331, 0.4998, 0.5449], ["Ga", 0.4994, 0.8328, 0.5445], ["Ga", 0.5002, 0.333, 0.5446], ["Ga", 0.6671, 0.6665, 0.5442], ["Ga", 0.8336, 1.0, 0.5445], ["Ga", 0.6671, 0.1673, 0.5444], ["Ga", 0.8334, 0.4996, 0.5449], ["Ga", 1.0, 0.8335, 0.5444], ["Ga", 0.0004, 0.3337, 0.5446], ["N", 0.0, 0.5, 0.5309], ["N", 0.1667, 0.8333, 0.5309], ["N", 0.0, 0.0, 0.5309], ["N", 0.1667, 0.3333, 0.5309], ["N", 0.3333, 0.6667, 0.5309], ["N", 0.3333, 0.1667, 0.5309], ["N", 0.5, 0.5, 0.5309], ["N", 0.6667, 0.8333, 0.5309], ["N", 0.5, 0.0, 0.5309], ["N", 0.6667, 0.3333, 0.5309], ["N", 0.8333, 0.6667, 0.5309], ["N", 0.8333, 0.1667, 0.5309], ["Ga", 0.0, 0.5, 0.489], ["Ga", 0.1667, 0.8333, 0.489], ["Ga", 0.0, 0.0, 0.489], ["Ga", 0.1667, 0.3333, 0.489], ["Ga", 0.3333, 0.6667, 0.489], ["Ga", 0.3333, 0.1667, 0.489], ["Ga", 0.5, 0.5, 0.489], ["Ga", 0.6667, 0.8333, 0.489], ["Ga", 0.5, 0.0, 0.489], ["Ga", 0.6667, 0.3333, 0.489], ["Ga", 0.8333, 0.6667, 0.489], ["Ga", 0.8333, 0.1667, 0.489], ["N", 0.1667, 0.6667, 0.4753], ["N", 0.3333, 1.0, 0.4753], ["N", 0.1667, 0.1667, 0.4753], ["N", 0.3333, 0.5, 0.4753], ["N", 0.5, 0.8333, 0.4753], ["N", 0.5, 0.3333, 0.4753], ["N", 0.6667, 0.6667, 0.4753], ["N", 0.8333, 1.0, 0.4753], ["N", 0.6667, 0.1667, 0.4753], ["N", 0.8333, 0.5, 0.4753], ["N", 0.0, 0.8333, 0.4753], ["N", 1.0, 0.3333, 0.4753], ["Ga", 0.1667, 0.6667, 0.4335], ["Ga", 0.3333, 1.0, 0.4335], ["Ga", 0.1667, 0.1667, 0.4335], ["Ga", 0.3333, 0.5, 0.4335], ["Ga", 0.5, 0.8333, 0.4335], ["Ga", 0.5, 0.3333, 0.4335], ["Ga", 0.6667, 0.6667, 0.4335], ["Ga", 0.8333, 1.0, 0.4335], ["Ga", 0.6667, 0.1667, 0.4335], ["Ga", 0.8333, 0.5, 0.4335], ["Ga", 0.0, 0.8333, 0.4335], ["Ga", 1.0, 0.3333, 0.4335], ["N", 0.0, 0.5, 0.4198], ["N", 0.1667, 0.8333, 0.4198], ["N", 0.0, 0.0, 0.4198], ["N", 0.1667, 0.3333, 0.4198], ["N", 0.3333, 0.6667, 0.4198], ["N", 0.3333, 0.1667, 0.4198], ["N", 0.5, 0.5, 0.4198], ["N", 0.6667, 0.8333, 0.4198], ["N", 0.5, 0.0, 0.4198], ["N", 0.6667, 0.3333, 0.4198], ["N", 0.8333, 0.6667, 0.4198], ["N", 0.8333, 0.1667, 0.4198], ["Ga", 0.0, 0.5, 0.3779], ["Ga", 0.1667, 0.8333, 0.3779], ["Ga", 0.0, 0.0, 0.3779], ["Ga", 0.1667, 0.3333, 0.3779], ["Ga", 0.3333, 0.6667, 0.3779], ["Ga", 0.3333, 0.1667, 0.3779], ["Ga", 0.5, 0.5, 0.3779], ["Ga", 0.6667, 0.8333, 0.3779], ["Ga", 0.5, 0.0, 0.3779], ["Ga", 0.6667, 0.3333, 0.3779], ["Ga", 0.8333, 0.6667, 0.3779], ["Ga", 0.8333, 0.1667, 0.3779], ["N", 0.1667, 0.6667, 0.3642], ["N", 0.3333, 1.0, 0.3642], ["N", 0.1667, 0.1667, 0.3642], ["N", 0.3333, 0.5, 0.3642], ["N", 0.5, 0.8333, 0.3642], ["N", 0.5, 0.3333, 0.3642], ["N", 0.6667, 0.6667, 0.3642], ["N", 0.8333, 1.0, 0.3642], ["N", 0.6667, 0.1667, 0.3642], ["N", 0.8333, 0.5, 0.3642], ["N", 0.0, 0.8333, 0.3642], ["N", 1.0, 0.3333, 0.3642], ["H", 0.3333, 1.0, 0.3424], ["H", 0.1667, 0.1667, 0.3424], ["H", 0.3333, 0.5, 0.3424], ["H", 0.5, 0.8333, 0.3424], ["H", 0.6667, 0.6667, 0.3424], ["H", 0.6667, 0.1667, 0.3424], ["H", 0.8333, 0.5, 0.3424], ["H", 0.0, 0.8333, 0.3424], ["H", 1.0, 0.3333, 0.3424], ["Ga", 0.0076, 0.505, 0.9989], ["Ga", 0.1751, 0.842, 0.999], ["Ga", 0.0086, 0.0083, 0.0009], ["Ga", 0.1723, 0.3389, 0.9984], ["Ga", 0.3388, 0.6748, 0.9995], ["Ga", 0.341, 0.1754, 0.001], ["Ga", 0.5072, 0.5084, 0.001], ["Ga", 0.6737, 0.8356, 0.9992], ["Ga", 0.5086, 0.0083, 0.9993], ["Ga", 0.6752, 0.345, 0.0006], ["Ga", 0.8411, 0.6734, 0.9992], ["Ga", 0.8377, 0.1714, 0.9999], ["N", 0.173, 0.6747, 0.0131], ["N", 0.3418, 0.0078, 0.0135], ["N", 0.1734, 0.1747, 0.014], ["N", 0.3369, 0.5068, 0.0132], ["N", 0.5078, 0.8396, 0.0128], ["N", 0.5063, 0.3409, 0.0141], ["N", 0.6745, 0.6725, 0.014], ["N", 0.8382, 0.0036, 0.0132], ["N", 0.6725, 0.1742, 0.0137], ["N", 0.8434, 0.509, 0.0139], ["N", 0.0084, 0.8407, 0.0133], ["N", 0.0051, 0.3367, 0.0132], ["Ga", 0.1673, 0.6677, 0.055], ["Ga", 0.3344, 0.0007, 0.0553], ["Ga", 0.1675, 0.1681, 0.0556], ["Ga", 0.3333, 0.5007, 0.0551], ["Ga", 0.5011, 0.8341, 0.055], ["Ga", 0.501, 0.3343, 0.0557], ["Ga", 0.6681, 0.6676, 0.0555], ["Ga", 0.8337, 0.0003, 0.0552], ["Ga", 0.6673, 0.1675, 0.0553], ["Ga", 0.8352, 0.5015, 0.0553], ["Ga", 0.0012, 0.8339, 0.0551], ["Ga", 0.0009, 0.334, 0.055], ["N", 0.0, 0.5, 0.0692], ["N", 0.1667, 0.8333, 0.0692], ["N", 0.0, 0.0, 0.0692], ["N", 0.1667, 0.3333, 0.0692], ["N", 0.3333, 0.6667, 0.0692], ["N", 0.3333, 0.1667, 0.0692], ["N", 0.5, 0.5, 0.0692], ["N", 0.6667, 0.8333, 0.0692], ["N", 0.5, 0.0, 0.0692], ["N", 0.6667, 0.3333, 0.0692], ["N", 0.8333, 0.6667, 0.0692], ["N", 0.8333, 0.1667, 0.0692], ["Ga", 0.0, 0.5, 0.1111], ["Ga", 0.1667, 0.8333, 0.1111], ["Ga", 0.0, 0.0, 0.1111], ["Ga", 0.1667, 0.3333, 0.1111], ["Ga", 0.3333, 0.6667, 0.1111], ["Ga", 0.3333, 0.1667, 0.1111], ["Ga", 0.5, 0.5, 0.1111], ["Ga", 0.6667, 0.8333, 0.1111], ["Ga", 0.5, 0.0, 0.1111], ["Ga", 0.6667, 0.3333, 0.1111], ["Ga", 0.8333, 0.6667, 0.1111], ["Ga", 0.8333, 0.1667, 0.1111], ["N", 0.1667, 0.6667, 0.1248], ["N", 0.3333, 1.0, 0.1248], ["N", 0.1667, 0.1667, 0.1248], ["N", 0.3333, 0.5, 0.1248], ["N", 0.5, 0.8333, 0.1248], ["N", 0.5, 0.3333, 0.1248], ["N", 0.6667, 0.6667, 0.1248], ["N", 0.8333, 1.0, 0.1248], ["N", 0.6667, 0.1667, 0.1248], ["N", 0.8333, 0.5, 0.1248], ["N", 0.0, 0.8333, 0.1248], ["N", 1.0, 0.3333, 0.1248], ["Ga", 0.1667, 0.6667, 0.1666], ["Ga", 0.3333, 1.0, 0.1666], ["Ga", 0.1667, 0.1667, 0.1666], ["Ga", 0.3333, 0.5, 0.1666], ["Ga", 0.5, 0.8333, 0.1666], ["Ga", 0.5, 0.3333, 0.1666], ["Ga", 0.6667, 0.6667, 0.1666], ["Ga", 0.8333, 1.0, 0.1666], ["Ga", 0.6667, 0.1667, 0.1666], ["Ga", 0.8333, 0.5, 0.1666], ["Ga", 0.0, 0.8333, 0.1666], ["Ga", 1.0, 0.3333, 0.1666], ["N", 0.0, 0.5, 0.1803], ["N", 0.1667, 0.8333, 0.1803], ["N", 0.0, 0.0, 0.1803], ["N", 0.1667, 0.3333, 0.1803], ["N", 0.3333, 0.6667, 0.1803], ["N", 0.3333, 0.1667, 0.1803], ["N", 0.5, 0.5, 0.1803], ["N", 0.6667, 0.8333, 0.1803], ["N", 0.5, 0.0, 0.1803], ["N", 0.6667, 0.3333, 0.1803], ["N", 0.8333, 0.6667, 0.1803], ["N", 0.8333, 0.1667, 0.1803], ["Ga", 0.0, 0.5, 0.2222], ["Ga", 0.1667, 0.8333, 0.2222], ["Ga", 0.0, 0.0, 0.2222], ["Ga", 0.1667, 0.3333, 0.2222], ["Ga", 0.3333, 0.6667, 0.2222], ["Ga", 0.3333, 0.1667, 0.2222], ["Ga", 0.5, 0.5, 0.2222], ["Ga", 0.6667, 0.8333, 0.2222], ["Ga", 0.5, 0.0, 0.2222], ["Ga", 0.6667, 0.3333, 0.2222], ["Ga", 0.8333, 0.6667, 0.2222], ["Ga", 0.8333, 0.1667, 0.2222], ["N", 0.1667, 0.6667, 0.2359], ["N", 0.3333, 1.0, 0.2359], ["N", 0.1667, 0.1667, 0.2359], ["N", 0.3333, 0.5, 0.2359], ["N", 0.5, 0.8333, 0.2359], ["N", 0.5, 0.3333, 0.2359], ["N", 0.6667, 0.6667, 0.2359], ["N", 0.8333, 1.0, 0.2359], ["N", 0.6667, 0.1667, 0.2359], ["N", 0.8333, 0.5, 0.2359], ["N", 0.0, 0.8333, 0.2359], ["N", 1.0, 0.3333, 0.2359], ["H", 0.3333, 1.0, 0.2577], ["H", 0.1667, 0.1667, 0.2577], ["H", 0.3333, 0.5, 0.2577], ["H", 0.5, 0.8333, 0.2577], ["H", 0.6667, 0.6667, 0.2577], ["H", 0.6667, 0.1667, 0.2577], ["H", 0.8333, 0.5, 0.2577], ["H", 0.0, 0.8333, 0.2577], ["H", 1.0, 0.3333, 0.2577], ["Zn", 0.8285, 0.5007, 0.6601], ["Zn", 0.3402, 0.5038, 0.7106], ["O", 0.6814, 0.8218, 0.9588], ["Zn", 0.8598, 0.5226, 0.9454], ["Zn", 0.8917, 0.0995, 0.7246], ["O", 0.8184, 0.4895, 0.7963], ["O", 0.2063, 0.7174, 0.9078], ["O", 0.0257, 0.8715, 0.911], ["O", 0.1729, 0.3296, 0.7959], ["Zr", 0.8917, 0.3699, 0.882], ["O", 0.2196, 0.1953, 0.9085], ["Zr", 0.2906, 0.7499, 0.7697], ["O", 0.8261, 0.1591, 0.9601], ["O", 0.3501, 0.5088, 0.9157], ["O", 0.8914, 0.6783, 0.8573], ["Zn", 0.6699, 0.6258, 0.7198], ["Zn", 0.7474, 0.7128, 0.8443], ["O", 0.8334, 0.8299, 0.6844], ["Zn", 0.2293, 0.5649, 0.8394], ["Zn", 0.9795, 0.6808, 0.7322], ["Zr", 0.8188, 0.9849, 0.6635], ["Zr", 0.0067, 0.8291, 0.6667], ["O", 0.8877, 0.1978, 0.8523], ["O", 0.7165, 0.8602, 0.861], ["O", 0.5058, 0.5197, 0.9618], ["O", 0.0626, 0.0645, 0.8549], ["O", 0.9193, 0.4848, 0.7399], ["O", 0.1798, 0.8741, 0.858], ["O", 0.7176, 0.1784, 0.7907], ["Zr", 0.3424, 0.4699, 0.7742], ["Zn", 0.3389, 0.0036, 0.6552], ["O", 0.9636, 0.2698, 0.7474], ["O", 0.0388, 0.5329, 0.8507], ["Zr", 0.8407, 0.8798, 0.7755], ["Zr", 0.6488, 0.4999, 0.7782], ["Zr", 0.3439, 0.9156, 0.8311], ["O", 0.8216, 0.3203, 0.686], ["Zn", 0.4892, 0.8385, 0.6581], ["Zn", 0.2331, 0.0864, 0.873], ["O", 0.0358, 0.3393, 0.9047], ["Zn", 0.8665, 0.8463, 0.9426], ["O", 0.182, 0.8209, 0.7405], ["O", 0.3353, 0.1914, 0.9612], ["O", 0.4587, 0.8835, 0.7395], ["Zn", 0.5397, 0.8669, 0.873], ["O", 0.9938, 0.9908, 0.6399], ["O", 0.3539, 0.3441, 0.6846], ["O", 0.2898, 0.3503, 0.739], ["Zn", 0.0749, 0.9688, 0.8187], ["O", 0.5109, 0.5073, 0.6386], ["O", 0.1598, 0.8362, 0.6386], ["Zn", 0.6315, 0.9879, 0.7773], ["O", 0.3345, 0.658, 0.6413], ["O", 0.263, 0.5788, 0.7456], ["O", 0.7171, 0.3275, 0.8563], ["O", 0.3416, 0.6933, 0.9592], ["Zn", 0.6467, 0.1635, 0.6656], ["O", 0.6639, 0.3317, 0.6404], ["O", 0.4875, 0.1418, 0.6906], ["Zn", 0.4198, 0.2923, 0.7214], ["O", 0.8437, 0.163, 0.6389], ["Zr", 0.3584, 0.8645, 0.932], ["O", 0.0178, 0.5067, 0.9599], ["Zn", 0.4249, 0.3913, 0.8375], ["Zn", 0.1754, 0.5136, 0.9397], ["Zn", 0.1413, 0.9892, 0.7316], ["O", 0.8204, 0.6978, 0.7489], ["O", 0.1755, 0.3409, 0.9585], ["O", 0.5287, 0.3499, 0.9082], ["Zn", 0.9991, 0.2058, 0.9389], ["O", 0.3297, 0.8391, 0.6823], ["Zn", 0.7496, 0.4007, 0.7147], ["O", 0.1577, 0.4832, 0.6899], ["O", 0.907, 0.531, 0.9044], ["O", 0.7373, 0.9491, 0.7447], ["O", 0.527, 0.0153, 0.9594], ["O", 0.5289, 0.6592, 0.6994], ["Zr", 0.3733, 0.9688, 0.7154], ["O", 0.5072, 0.0078, 0.6381], ["Zn", 0.5867, 0.8391, 0.7179], ["O", 0.1674, 0.9948, 0.6894], ["O", 0.5803, 0.5779, 0.825], ["Zr", 0.8843, 0.0341, 0.8733], ["Zn", 0.6958, 0.9824, 0.9381], ["Zn", 0.6661, 0.6569, 0.6615], ["Zn", 0.2127, 0.3693, 0.8896], ["Zn", 0.7069, 0.1835, 0.8307], ["O", 0.5289, 0.8578, 0.9134], ["O", 0.4064, 0.2244, 0.8552], ["O", 0.5291, 0.0382, 0.8535], ["O", 0.609, 0.381, 0.7432], ["O", 0.3915, 0.7542, 0.8464], ["O", 0.8421, 0.6708, 0.6391], ["Zr", 0.9919, 0.331, 0.6663], ["Zn", 0.0722, 0.2334, 0.8298], ["O", 0.3562, 0.0305, 0.9091], ["O", 0.8687, 0.0227, 0.915], ["O", 0.717, 0.2175, 0.905], ["O", 0.9727, 0.054, 0.7998], ["O", 0.2154, 0.8849, 0.9595], ["Zr", 0.048, 0.7293, 0.8891], ["Zn", 0.1911, 0.1733, 0.6666], ["O", 0.3407, 0.1107, 0.7421], ["O", 0.6901, 0.3646, 0.9617], ["O", 0.8562, 0.6841, 0.96], ["O", 0.2491, 0.3991, 0.8496], ["Zn", 0.0733, 0.4528, 0.7295], ["Zn", 0.8452, 0.3349, 0.7694], ["Zn", 0.3587, 0.1627, 0.7816], ["O", 0.0251, 0.0171, 0.9609], ["O", 0.0029, 0.6699, 0.6885], ["Zn", 0.5171, 0.7224, 0.8182], ["O", 0.9764, 0.1543, 0.6868], ["O", 0.5517, 0.596, 0.7615], ["O", 0.2648, 0.0249, 0.8087], ["Zn", 0.6798, 0.2059, 0.9457], ["O", 0.4465, 0.3549, 0.7921], ["O", 0.0038, 0.0191, 0.7455], ["Zn", 0.069, 0.1947, 0.7676], ["Zn", 0.5084, 0.3415, 0.6612], ["Zr", 0.5461, 0.2147, 0.8832], ["O", 0.6527, 0.9764, 0.6847], ["Zr", 0.1861, 0.0299, 0.9361], ["Zn", 0.1713, 0.6618, 0.6675], ["Zr", 0.9659, 0.6328, 0.8214], ["O", 0.1596, 0.7309, 0.8034], ["O", 0.9115, 0.7833, 0.806], ["O", 0.6762, 0.8564, 0.7978], ["O", 0.001, 0.495, 0.6406], ["Zn", 0.4967, 0.6756, 0.9407], ["Zr", 0.396, 0.3646, 0.9343], ["O", 0.158, 0.3268, 0.6404], ["O", 0.334, 0.1676, 0.6396], ["Zn", 0.3373, 0.4861, 0.6548], ["O", 0.6828, 0.5037, 0.6884], ["O", 0.437, 0.9107, 0.7935], ["O", 0.661, 0.8258, 0.6383], ["O", 0.3333, 0.6217, 0.7984]]}, "structure_after_r2scan": {"lattice_angstrom": [[9.567, 5.524, 0.0], [-9.567, 5.524, 0.0], [0.0, 0.0, 46.755]], "sites_fractional": [["Ga", 0.9977, 0.497, 0.6007], ["Ga", 0.1633, 0.8301, 0.5992], ["Ga", 0.9986, 0.997, 0.6009], ["Ga", 0.161, 0.3276, 0.6006], ["Ga", 0.3299, 0.6607, 0.6018], ["Ga", 0.3311, 0.163, 0.5996], ["Ga", 0.4976, 0.4956, 0.5986], ["Ga", 0.6625, 0.8274, 0.5987], ["Ga", 0.5001, 0.9973, 0.599], ["Ga", 0.6623, 0.3281, 0.6007], ["Ga", 0.8334, 0.6643, 0.5984], ["Ga", 0.8307, 0.1628, 0.5994], ["N", 0.1651, 0.6629, 0.5871], ["N", 0.3317, 0.9963, 0.5861], ["N", 0.1634, 0.1633, 0.5868], ["N", 0.3285, 0.495, 0.5868], ["N", 0.4952, 0.8269, 0.5864], ["N", 0.4976, 0.329, 0.5859], ["N", 0.6652, 0.6626, 0.5856], ["N", 0.8317, 0.9959, 0.5865], ["N", 0.666, 0.1645, 0.5861], ["N", 0.8311, 0.4953, 0.5866], ["N", 0.9986, 0.8328, 0.5858], ["N", 0.9973, 0.3307, 0.5865], ["Ga", 0.1668, 0.666, 0.545], ["Ga", 0.3332, 0.9997, 0.5445], ["Ga", 0.1661, 0.1663, 0.5448], ["Ga", 0.3323, 0.4995, 0.5449], ["Ga", 0.4988, 0.8321, 0.5446], ["Ga", 0.5, 0.3327, 0.5444], ["Ga", 0.6666, 0.6662, 0.5441], ["Ga", 0.8337, 0.9996, 0.5447], ["Ga", 0.6668, 0.1668, 0.5445], ["Ga", 0.8331, 0.4989, 0.5448], ["Ga", 0.0, 0.8339, 0.5443], ["Ga", 0.9999, 0.3334, 0.5447], ["N", 0.0, 0.5, 0.5309], ["N", 0.1667, 0.8333, 0.5309], ["N", 0.0, 0.0, 0.5309], ["N", 0.1667, 0.3333, 0.5309], ["N", 0.3333, 0.6667, 0.5309], ["N", 0.3333, 0.1667, 0.5309], ["N", 0.5, 0.5, 0.5309], ["N", 0.6667, 0.8333, 0.5309], ["N", 0.5, 0.0, 0.5309], ["N", 0.6667, 0.3333, 0.5309], ["N", 0.8333, 0.6667, 0.5309], ["N", 0.8333, 0.1667, 0.5309], ["Ga", 0.0, 0.5, 0.489], ["Ga", 0.1667, 0.8333, 0.489], ["Ga", 0.0, 0.0, 0.489], ["Ga", 0.1667, 0.3333, 0.489], ["Ga", 0.3333, 0.6667, 0.489], ["Ga", 0.3333, 0.1667, 0.489], ["Ga", 0.5, 0.5, 0.489], ["Ga", 0.6667, 0.8333, 0.489], ["Ga", 0.5, 0.0, 0.489], ["Ga", 0.6667, 0.3333, 0.489], ["Ga", 0.8333, 0.6667, 0.489], ["Ga", 0.8333, 0.1667, 0.489], ["N", 0.1667, 0.6667, 0.4753], ["N", 0.3333, 1.0, 0.4753], ["N", 0.1667, 0.1667, 0.4753], ["N", 0.3333, 0.5, 0.4753], ["N", 0.5, 0.8333, 0.4753], ["N", 0.5, 0.3333, 0.4753], ["N", 0.6667, 0.6667, 0.4753], ["N", 0.8333, 1.0, 0.4753], ["N", 0.6667, 0.1667, 0.4753], ["N", 0.8333, 0.5, 0.4753], ["N", 0.0, 0.8333, 0.4753], ["N", 1.0, 0.3333, 0.4753], ["Ga", 0.1667, 0.6667, 0.4335], ["Ga", 0.3333, 1.0, 0.4335], ["Ga", 0.1667, 0.1667, 0.4335], ["Ga", 0.3333, 0.5, 0.4335], ["Ga", 0.5, 0.8333, 0.4335], ["Ga", 0.5, 0.3333, 0.4335], ["Ga", 0.6667, 0.6667, 0.4335], ["Ga", 0.8333, 1.0, 0.4335], ["Ga", 0.6667, 0.1667, 0.4335], ["Ga", 0.8333, 0.5, 0.4335], ["Ga", 0.0, 0.8333, 0.4335], ["Ga", 1.0, 0.3333, 0.4335], ["N", 0.0, 0.5, 0.4198], ["N", 0.1667, 0.8333, 0.4198], ["N", 0.0, 0.0, 0.4198], ["N", 0.1667, 0.3333, 0.4198], ["N", 0.3333, 0.6667, 0.4198], ["N", 0.3333, 0.1667, 0.4198], ["N", 0.5, 0.5, 0.4198], ["N", 0.6667, 0.8333, 0.4198], ["N", 0.5, 0.0, 0.4198], ["N", 0.6667, 0.3333, 0.4198], ["N", 0.8333, 0.6667, 0.4198], ["N", 0.8333, 0.1667, 0.4198], ["Ga", 0.0, 0.5, 0.3779], ["Ga", 0.1667, 0.8333, 0.3779], ["Ga", 0.0, 0.0, 0.3779], ["Ga", 0.1667, 0.3333, 0.3779], ["Ga", 0.3333, 0.6667, 0.3779], ["Ga", 0.3333, 0.1667, 0.3779], ["Ga", 0.5, 0.5, 0.3779], ["Ga", 0.6667, 0.8333, 0.3779], ["Ga", 0.5, 0.0, 0.3779], ["Ga", 0.6667, 0.3333, 0.3779], ["Ga", 0.8333, 0.6667, 0.3779], ["Ga", 0.8333, 0.1667, 0.3779], ["N", 0.1667, 0.6667, 0.3642], ["N", 0.3333, 1.0, 0.3642], ["N", 0.1667, 0.1667, 0.3642], ["N", 0.3333, 0.5, 0.3642], ["N", 0.5, 0.8333, 0.3642], ["N", 0.5, 0.3333, 0.3642], ["N", 0.6667, 0.6667, 0.3642], ["N", 0.8333, 1.0, 0.3642], ["N", 0.6667, 0.1667, 0.3642], ["N", 0.8333, 0.5, 0.3642], ["N", 0.0, 0.8333, 0.3642], ["N", 1.0, 0.3333, 0.3642], ["H", 0.3333, 1.0, 0.3424], ["H", 0.1667, 0.1667, 0.3424], ["H", 0.3333, 0.5, 0.3424], ["H", 0.5, 0.8333, 0.3424], ["H", 0.6667, 0.6667, 0.3424], ["H", 0.6667, 0.1667, 0.3424], ["H", 0.8333, 0.5, 0.3424], ["H", 0.0, 0.8333, 0.3424], ["H", 1.0, 0.3333, 0.3424], ["Ga", 0.0037, 0.5026, 0.9995], ["Ga", 0.1715, 0.8396, 0.9998], ["Ga", 0.0045, 0.005, 0.0012], ["Ga", 0.1663, 0.3341, 0.9992], ["Ga", 0.3352, 0.6727, 0.0005], ["Ga", 0.3366, 0.1726, 0.0009], ["Ga", 0.5026, 0.5057, 0.0005], ["Ga", 0.6692, 0.8328, 1.0], ["Ga", 0.5047, 0.005, 0.9996], ["Ga", 0.6714, 0.3417, 0.0008], ["Ga", 0.8368, 0.6712, 0.9995], ["Ga", 0.8331, 0.1687, 0.0], ["N", 0.1691, 0.6724, 0.0136], ["N", 0.3388, 0.0062, 0.0136], ["N", 0.1697, 0.1714, 0.0144], ["N", 0.3326, 0.5034, 0.0133], ["N", 0.5042, 0.8375, 0.0135], ["N", 0.5024, 0.3389, 0.0138], ["N", 0.6696, 0.6687, 0.0142], ["N", 0.8348, 0.0016, 0.0134], ["N", 0.6685, 0.1715, 0.0138], ["N", 0.8395, 0.5066, 0.014], ["N", 0.0048, 0.838, 0.0136], ["N", 0.0008, 0.3342, 0.0136], ["Ga", 0.1667, 0.6674, 0.0553], ["Ga", 0.3343, 0.0008, 0.0553], ["Ga", 0.1671, 0.1677, 0.0557], ["Ga", 0.3327, 0.5001, 0.0551], ["Ga", 0.5007, 0.834, 0.0553], ["Ga", 0.5004, 0.3341, 0.0555], ["Ga", 0.6673, 0.6669, 0.0556], ["Ga", 0.8333, 0.0002, 0.0553], ["Ga", 0.6668, 0.1672, 0.0554], ["Ga", 0.8346, 0.5012, 0.0553], ["Ga", 0.0006, 0.8335, 0.0553], ["Ga", 0.0002, 0.3334, 0.0552], ["N", 0.0, 0.5, 0.0692], ["N", 0.1667, 0.8333, 0.0692], ["N", 0.0, 0.0, 0.0692], ["N", 0.1667, 0.3333, 0.0692], ["N", 0.3333, 0.6667, 0.0692], ["N", 0.3333, 0.1667, 0.0692], ["N", 0.5, 0.5, 0.0692], ["N", 0.6667, 0.8333, 0.0692], ["N", 0.5, 0.0, 0.0692], ["N", 0.6667, 0.3333, 0.0692], ["N", 0.8333, 0.6667, 0.0692], ["N", 0.8333, 0.1667, 0.0692], ["Ga", 0.0, 0.5, 0.1111], ["Ga", 0.1667, 0.8333, 0.1111], ["Ga", 0.0, 0.0, 0.1111], ["Ga", 0.1667, 0.3333, 0.1111], ["Ga", 0.3333, 0.6667, 0.1111], ["Ga", 0.3333, 0.1667, 0.1111], ["Ga", 0.5, 0.5, 0.1111], ["Ga", 0.6667, 0.8333, 0.1111], ["Ga", 0.5, 0.0, 0.1111], ["Ga", 0.6667, 0.3333, 0.1111], ["Ga", 0.8333, 0.6667, 0.1111], ["Ga", 0.8333, 0.1667, 0.1111], ["N", 0.1667, 0.6667, 0.1248], ["N", 0.3333, 1.0, 0.1248], ["N", 0.1667, 0.1667, 0.1248], ["N", 0.3333, 0.5, 0.1248], ["N", 0.5, 0.8333, 0.1248], ["N", 0.5, 0.3333, 0.1248], ["N", 0.6667, 0.6667, 0.1248], ["N", 0.8333, 1.0, 0.1248], ["N", 0.6667, 0.1667, 0.1248], ["N", 0.8333, 0.5, 0.1248], ["N", 0.0, 0.8333, 0.1248], ["N", 1.0, 0.3333, 0.1248], ["Ga", 0.1667, 0.6667, 0.1666], ["Ga", 0.3333, 1.0, 0.1666], ["Ga", 0.1667, 0.1667, 0.1666], ["Ga", 0.3333, 0.5, 0.1666], ["Ga", 0.5, 0.8333, 0.1666], ["Ga", 0.5, 0.3333, 0.1666], ["Ga", 0.6667, 0.6667, 0.1666], ["Ga", 0.8333, 1.0, 0.1666], ["Ga", 0.6667, 0.1667, 0.1666], ["Ga", 0.8333, 0.5, 0.1666], ["Ga", 0.0, 0.8333, 0.1666], ["Ga", 1.0, 0.3333, 0.1666], ["N", 0.0, 0.5, 0.1803], ["N", 0.1667, 0.8333, 0.1803], ["N", 0.0, 0.0, 0.1803], ["N", 0.1667, 0.3333, 0.1803], ["N", 0.3333, 0.6667, 0.1803], ["N", 0.3333, 0.1667, 0.1803], ["N", 0.5, 0.5, 0.1803], ["N", 0.6667, 0.8333, 0.1803], ["N", 0.5, 0.0, 0.1803], ["N", 0.6667, 0.3333, 0.1803], ["N", 0.8333, 0.6667, 0.1803], ["N", 0.8333, 0.1667, 0.1803], ["Ga", 0.0, 0.5, 0.2222], ["Ga", 0.1667, 0.8333, 0.2222], ["Ga", 0.0, 0.0, 0.2222], ["Ga", 0.1667, 0.3333, 0.2222], ["Ga", 0.3333, 0.6667, 0.2222], ["Ga", 0.3333, 0.1667, 0.2222], ["Ga", 0.5, 0.5, 0.2222], ["Ga", 0.6667, 0.8333, 0.2222], ["Ga", 0.5, 0.0, 0.2222], ["Ga", 0.6667, 0.3333, 0.2222], ["Ga", 0.8333, 0.6667, 0.2222], ["Ga", 0.8333, 0.1667, 0.2222], ["N", 0.1667, 0.6667, 0.2359], ["N", 0.3333, 1.0, 0.2359], ["N", 0.1667, 0.1667, 0.2359], ["N", 0.3333, 0.5, 0.2359], ["N", 0.5, 0.8333, 0.2359], ["N", 0.5, 0.3333, 0.2359], ["N", 0.6667, 0.6667, 0.2359], ["N", 0.8333, 1.0, 0.2359], ["N", 0.6667, 0.1667, 0.2359], ["N", 0.8333, 0.5, 0.2359], ["N", 0.0, 0.8333, 0.2359], ["N", 1.0, 0.3333, 0.2359], ["H", 0.3333, 1.0, 0.2577], ["H", 0.1667, 0.1667, 0.2577], ["H", 0.3333, 0.5, 0.2577], ["H", 0.5, 0.8333, 0.2577], ["H", 0.6667, 0.6667, 0.2577], ["H", 0.6667, 0.1667, 0.2577], ["H", 0.8333, 0.5, 0.2577], ["H", 0.0, 0.8333, 0.2577], ["H", 1.0, 0.3333, 0.2577], ["Zn", 0.821, 0.4927, 0.6591], ["Zn", 0.3232, 0.532, 0.7135], ["O", 0.6693, 0.8142, 0.9602], ["Zn", 0.8519, 0.5192, 0.946], ["Zn", 0.8618, 0.0901, 0.7265], ["O", 0.7912, 0.4817, 0.7964], ["O", 0.1914, 0.7112, 0.9088], ["O", 0.0161, 0.856, 0.9129], ["O", 0.1707, 0.2992, 0.7956], ["Zr", 0.8611, 0.3556, 0.8807], ["O", 0.197, 0.1803, 0.909], ["Zr", 0.2548, 0.7441, 0.7712], ["O", 0.8162, 0.1532, 0.9604], ["O", 0.3109, 0.4914, 0.9164], ["O", 0.8625, 0.6775, 0.8589], ["Zn", 0.6745, 0.6516, 0.7118], ["Zn", 0.7068, 0.7047, 0.8543], ["O", 0.8223, 0.8188, 0.6846], ["Zn", 0.2016, 0.5639, 0.8416], ["Zn", 0.9533, 0.6696, 0.7317], ["Zr", 0.8085, 0.9786, 0.6645], ["Zr", 0.0019, 0.8222, 0.6672], ["O", 0.8603, 0.2014, 0.8487], ["O", 0.6987, 0.8748, 0.8645], ["O", 0.4873, 0.5119, 0.9612], ["O", 0.0296, 0.0615, 0.855], ["O", 0.8893, 0.473, 0.7397], ["O", 0.156, 0.8751, 0.86], ["O", 0.6748, 0.1766, 0.7899], ["Zr", 0.335, 0.4705, 0.7774], ["Zn", 0.3357, 0.9923, 0.6543], ["O", 0.9397, 0.2628, 0.7496], ["O", 0.0129, 0.5399, 0.8533], ["Zr", 0.7863, 0.8599, 0.7779], ["Zr", 0.6397, 0.4939, 0.7725], ["Zr", 0.3146, 0.9152, 0.8321], ["O", 0.8079, 0.3138, 0.6853], ["Zn", 0.4778, 0.8245, 0.66], ["Zn", 0.1982, 0.0749, 0.8715], ["O", 0.9785, 0.269, 0.8996], ["Zn", 0.8548, 0.8395, 0.9416], ["O", 0.1459, 0.8122, 0.7425], ["O", 0.3235, 0.186, 0.9612], ["O", 0.4227, 0.883, 0.7402], ["Zn", 0.5165, 0.8634, 0.8731], ["O", 0.9956, 0.9942, 0.6416], ["O", 0.3352, 0.3244, 0.6828], ["O", 0.3059, 0.386, 0.7389], ["Zn", 0.036, 0.9632, 0.8175], ["O", 0.4983, 0.496, 0.638], ["O", 0.152, 0.8318, 0.6387], ["Zn", 0.5926, 0.9853, 0.7781], ["O", 0.3269, 0.647, 0.6422], ["O", 0.2334, 0.5769, 0.7474], ["O", 0.691, 0.3241, 0.8572], ["O", 0.3345, 0.6896, 0.9605], ["Zn", 0.6352, 0.1522, 0.6663], ["O", 0.6544, 0.3228, 0.6401], ["O", 0.4706, 0.1285, 0.6901], ["Zn", 0.391, 0.288, 0.7209], ["O", 0.8367, 0.1541, 0.6391], ["Zr", 0.3468, 0.8566, 0.9323], ["O", 0.0123, 0.5041, 0.9605], ["Zn", 0.3982, 0.39, 0.8424], ["Zn", 0.1723, 0.5119, 0.9427], ["Zn", 0.1061, 0.9762, 0.7355], ["O", 0.7866, 0.6795, 0.7459], ["O", 0.1593, 0.3284, 0.9592], ["O", 0.5063, 0.3457, 0.9086], ["Zn", 0.9852, 0.1819, 0.9401], ["O", 0.3158, 0.8313, 0.6829], ["Zn", 0.7271, 0.3929, 0.7122], ["O", 0.1394, 0.4765, 0.6915], ["O", 0.8905, 0.5164, 0.9055], ["O", 0.7019, 0.9455, 0.7468], ["O", 0.52, 0.0079, 0.9597], ["O", 0.5087, 0.6686, 0.7007], ["Zr", 0.3372, 0.9669, 0.7151], ["O", 0.503, 0.9954, 0.6383], ["Zn", 0.5543, 0.8446, 0.7194], ["O", 0.1531, 0.9776, 0.6924], ["O", 0.5276, 0.5837, 0.8393], ["Zr", 0.8677, 0.0525, 0.8761], ["Zn", 0.6801, 0.972, 0.9392], ["Zn", 0.6657, 0.6487, 0.6554], ["Zn", 0.177, 0.3525, 0.8901], ["Zn", 0.6781, 0.1787, 0.8302], ["O", 0.5118, 0.8424, 0.9142], ["O", 0.377, 0.2179, 0.8565], ["O", 0.5014, 0.0361, 0.8536], ["O", 0.5823, 0.3691, 0.7389], ["O", 0.3558, 0.7555, 0.8484], ["O", 0.8415, 0.6686, 0.6379], ["Zr", 0.9811, 0.3227, 0.6668], ["Zn", 0.0461, 0.2305, 0.8292], ["O", 0.3501, 0.026, 0.9108], ["O", 0.8488, 0.9956, 0.9172], ["O", 0.6896, 0.2002, 0.9042], ["O", 0.9233, 0.0393, 0.801], ["O", 0.2083, 0.879, 0.9605], ["Zr", 0.0297, 0.713, 0.8892], ["Zn", 0.18, 0.1602, 0.6632], ["O", 0.3081, 0.1082, 0.7432], ["O", 0.6845, 0.3585, 0.9619], ["O", 0.8459, 0.6797, 0.9605], ["O", 0.2092, 0.3915, 0.8502], ["Zn", 0.0487, 0.4444, 0.7311], ["Zn", 0.8147, 0.3257, 0.7694], ["Zn", 0.3315, 0.1673, 0.7838], ["O", 0.0177, 0.0116, 0.9614], ["O", 0.9877, 0.6586, 0.6882], ["Zn", 0.4836, 0.7171, 0.8211], ["O", 0.9518, 0.1463, 0.6891], ["O", 0.5527, 0.616, 0.7724], ["O", 0.2285, 0.0215, 0.8096], ["Zn", 0.6698, 0.199, 0.9453], ["O", 0.4457, 0.3623, 0.7925], ["O", 0.9623, 0.0007, 0.7474], ["Zn", 0.0287, 0.1753, 0.7706], ["Zn", 0.4971, 0.3306, 0.6612], ["Zr", 0.5174, 0.2052, 0.8842], ["O", 0.6438, 0.9711, 0.6849], ["Zr", 0.1745, 0.0181, 0.9361], ["Zn", 0.1608, 0.6522, 0.6681], ["Zr", 0.93, 0.6301, 0.8221], ["O", 0.1253, 0.7231, 0.8051], ["O", 0.8791, 0.7727, 0.8045], ["O", 0.6385, 0.8619, 0.8013], ["O", 0.9939, 0.4893, 0.6408], ["Zn", 0.4881, 0.6733, 0.9412], ["Zr", 0.3702, 0.3547, 0.9345], ["O", 0.146, 0.3198, 0.6408], ["O", 0.328, 0.1546, 0.6389], ["Zn", 0.3288, 0.4735, 0.6571], ["O", 0.6711, 0.5034, 0.685], ["O", 0.4001, 0.9046, 0.7943], ["O", 0.6579, 0.8178, 0.6383], ["O", 0.3006, 0.6106, 0.8001]]}, "definitions": "The barrier for holes is the channel's valence edge less the insulator's, and that for electrons is the insulator's conduction edge less the channel's. By our own rule, the glass's valence edge passes over one filled level for every 20 anions, which in oxides usually puts it 0.2 to 0.7 eV under the highest, and with nitrogen can put it further. Its conduction edge passes over up to as many empty levels that are spread over fewer than ten atoms.", "run_times": ["r²SCAN and HSE06 on the channel's crystal (4 atoms): 11 s on 16 vCPUs (Intel Xeon).", "melt, quench and vibrations of the glass with PET-MAD, 6 runs (122 atoms): 2,888 to 3,012 s each on 4 vCPUs (AMD EPYC).", "r²SCAN relaxation of the glass in the DFT code, 6 runs (122 atoms): 126 to 508 s each on 16 vCPUs (AMD EPYC).", "levels of the glass in the DFT code, once with HSE06 and twice with dielectric-dependent PBE0, 6 runs (122 atoms): 383 to 909 s each on 16 vCPUs (AMD EPYC, Intel Xeon).", "melt and quench of the insulator on the channel with PET-MAD, 10 runs (306 atoms): 651 to 2,883 s each on 16 vCPUs (AMD EPYC, Intel Xeon).", "r²SCAN relaxation of the stack in the DFT code, 10 runs (396 atoms): 434 to 730 s each on 16 vCPUs (AMD EPYC, Intel Xeon)."]}